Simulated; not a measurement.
{"property": "capture of carriers at a defect's level", "host": "β-Si₃N₄", "formula": "Si3N4", "space_group": "P6_3/m", "defect": "Mg on a site of Si next to Mg on a site of Si", "symbol": "Mg_Si–Mg_Si", "level": "(+1/0)", "series": ["Capture at the levels of Mg_Si–Mg_Si in β-Si₃N₄", "Capture at the (+1/0) level of Mg_Si in β-Si₃N₄, alone and with a neighbouring defect"], "method": "Every value is calculated by DFT, and not measured, in our plane-wave PAW DFT code. Each is under its method's name: the screened hybrid HSE06; DD-r²SCAN, which is r²SCAN with a share of 1/ε∞ = 0.248 of unscreened exact exchange; the middle-range hybrid HISS; or plain r²SCAN, whose gap is too narrow. The cell has 168 sites, on r²SCAN's lattice, with one mean-value k-point and smooth cutoffs centred on 480 eV (HSE06 and HISS) and 510 eV (DD-r²SCAN and r²SCAN). Each charge's start came from a search of many sites, shapes and spins in r²SCAN and HSE06, on an earlier build. HSE06 relaxed those starts. To find two states that a downhill path joins, one charge's structure is then given the other charge and relaxed. Each method relaxed both states at those spins, and followed each along the line through the minima, with closed shells kept unpolarised. Lower electronic states were searched for at both minima's structures, and not at the other points. The points take a looser SCF tolerance than the default, which moved a test's energy by under 0.2 meV. Where the carrier leaves its orbital on the defect, the difference of the two curves is extended as a straight line. Levels have Kumagai and Oba's correction (Phys. Rev. B 89, 195205), and count from that method's own band edges. The ions beyond the cell are added, as a second vibration that a point charge displaces, to the relaxation energies, Huang–Rhys factors, light, barriers and cross-sections. Cross-sections follow Alkauskas, Yan and Van de Walle (Phys. Rev. B 90, 075202), on each method's anharmonic curves. All take HSE06's electron–phonon coupling with the bands within 26 meV of the edge, uncorrected for the cell's charge, and a point charge's Sommerfeld factor at HSE06's harmonic mean mass. That analysis is by our own code. There is no spin–orbit coupling, dispersion term, vibrational entropy or narrowing of the gap by vibrations.", "lab_check": {"result": "This kind missed most of the marks that were set before it was compared with measurements. Only its levels passed. The figures are HSE06's, mostly for Si, Ge and GaN, and no gate oxide or silicon nitride was checked.", "levels": "Passed in HSE06 and DD-r²SCAN, and missed in the other two. 55 of 57 were found, and missed by 0.13 eV on average (10% of the gap), and by up to 0.67. DD-r²SCAN's missed by 0.13, HISS's by 0.18 and r²SCAN's by 0.28. Differences within a host missed by 0.14 eV, which is 90% of their mean size, though those over 0.2 eV had the right sign in 93% of pairs. The only three in oxides (Ga₂O₃ and ZnO) were all about 0.4 eV too shallow (34 to 71% of their depth). HSE06's gaps of GaN and AlN are 8% too narrow, and the other hybrids' 5 to 16% too wide. Oxides' gaps may be further off.", "relaxation_energies": "Missed. 20 were too large by 0.17 eV on average (53% of the measured mean), as an offset and not a factor, and the other hybrids' were larger still. In GaN about 0.07 eV of that comes from how the measured ones are defined. Changes within a host were good to 28%, and those over 0.1 eV had the right sign in 96% of pairs. Ten phonon energies were 37% too low, largely as they leave out the ions beyond the cell.", "light": "Missed. All 16 energies were too low, by 0.45 eV on average (17%; DD-r²SCAN's missed by 12% and HISS's by 11%) and by up to 1.3 in ZnO, though changes over 0.2 eV within a host all had the right sign. Ten widths in GaN were within 11% on average, but their order was unreliable.", "cross_sections": "Missed badly. 30 of 44 got a value. The 16 that release under three times their relaxation energy were off by a median factor of 10, and by up to 10⁵. The other 14 were off by a median factor of about 6,000, and by up to 10¹⁰ or more, nearly all too low, as were all 7 at attractive centres.", "barriers": "Missed. The cross-sections' own had a value for only 11, which missed by 0.02 eV on average, or as much as their size. Of the 16 classical barriers on the curves, 8 were under 0.1 eV, and the rest were 0.12 to 2.3 eV. So a high barrier or a small cross-section here doesn't show that the real capture is slow."}, "known_error": "A random sample, of 69 levels of 25 defects, was repeated in HSE06 in a cell about twice as large, at one k-point. In gaps over 2 eV the levels moved by 0.3% of the gap on average, the relaxation energies by 1.5% of their mean and the barriers by 5% of theirs. In narrower gaps those were 1.3%, 7% and 27%, the last mostly in a few cases. Cross-sections typically moved under twofold, but at worst by over 10⁵ (in Ge). By the later, fuller set of those repeats, about one in nine distances between the minima, and one in seven Huang–Rhys factors, moved by 10% or more. Searching 26 crossings in all coordinates changed their barriers by about 20% of their mean, and lowered 5 by over 0.1 eV. In a small cell, VASP's HSE06 repeated 172 sums of the two relaxation energies to 0.3% of their mean in the wider gaps, and to 0.5% in the narrower. In one more it ended in another electronic state, and was 55% higher. A barrier that rests on an extended curve is rough. Searching 61 defects again, with three times the random moves, found a lower state at 7 of their 183 stable charges (4%).", "definitions": "Q is the mass-weighted distance along the straight line from the higher charge's minimum (x = 0) to the lower's (x = 1). A charge's relaxation energy is its energy at the other's structure above its own minimum. Its phonon energy is from the cell's curvature along Q about that minimum, and its Huang–Rhys factor counts the phonons in its relaxation. A barrier on the curves is the least classical energy at which the two states meet, with the carrier at its band's edge. Tunnelling or a crossing off the line can make a real activation energy far lower, and a repulsive centre's field adds to it. Marcus's is (released − λ)²/4λ, for the mean relaxation energy λ, where the two are within twofold. A capture is inverted if it releases more than the final charge's relaxation energy. Light's energies are vertical ones, between the level and that band's edge. They're given where they lie in the gap and both charges keep the carrier on the defect, and don't show that it glows. A width is at half height, for a Gaussian. It takes one vibration along the line for all those in the cell, and so is narrower than they would give wherever soft and stiff ones both take part. A cross-section is for direct capture by many phonons alone, into one final structure, and is the coefficient over √(3kT/m), with the density-of-states mass. It leaves out capture through excited or hydrogen-like states, other vibrations, Auger capture and light, so a real one can be far larger. The carrier is taken to be in its band, though many oxides trap holes by themselves. A host's atom between the sites, with an empty site beside it, has sometimes just swung aside by about 1 Å, with its bonds whole. A small v is a vacancy.", "notes_with_values_in_HSE06_unless_they_name_another_method": ["Some of these results are doubtful; see the notes after them."], "band_gap_eV": {"HSE06": 5.77, "DD-r²SCAN": 6.95, "HISS": 6.62, "r²SCAN": 4.99}, "level_above_valence_band_eV": {"HSE06": 0.06, "DD-r²SCAN": 0.59, "HISS": 0.46}, "distance_between_the_minima_u½Å": {"HSE06": 1.35, "DD-r²SCAN": 1.39, "HISS": 1.41}, "longest_move_of_an_atom_Å": {"HSE06": 0.16, "DD-r²SCAN": 0.17, "HISS": 0.17}, "part_of_each_relaxation_energy_from_ions_beyond_the_cell_eV": 0.21, "states": [{"charge": 1, "net_spin_μB": 3, "structure_in_HSE06": "One N lies between the sites, with 1 N at 1.29 Å, 1 Si at 1.94 Å and 1 Mg at 2.06 Å. One Mg lies between the sites, with 4 N at 1.97 to 2.24 Å. One Mg lies between the sites, with 4 N at 1.97 to 2.06 Å. A 4-fold site of Si is empty, 1.42 Å from the N, 4.36 Å from the Mg and 1.09 Å from the Mg. A 4-fold site of Si is empty, 3.12 Å from the N, 1.54 Å from the Mg and 2.10 Å from the Mg. A 3-fold site of N is empty, 1.40 Å from the N, 3.27 Å from the Mg and 1.48 Å from the Mg.", "relaxation_is_a_rough_one_from_an_extended_curve_in": "HSE06, DD-r²SCAN and HISS", "relaxation_energy_eV": {"HSE06": 0.59, "DD-r²SCAN": 0.86, "HISS": 0.9}, "phonon_energy_meV": {"HSE06": 46, "DD-r²SCAN": 53, "HISS": 56}, "Huang_Rhys_factor": {"HSE06": 10.0, "DD-r²SCAN": 14.0, "HISS": 14.0}}, {"charge": 0, "net_spin_μB": 2, "structure_in_HSE06": "One N lies between the sites, with 1 N at 1.29 Å, 1 Si at 1.95 Å and 1 Mg at 2.06 Å. One Mg lies between the sites, with 4 N at 1.96 to 2.25 Å. One Mg lies between the sites, with 4 N at 1.98 to 2.06 Å. A 4-fold site of Si is empty, 1.41 Å from the N, 4.23 Å from the Mg and 1.09 Å from the Mg. A 4-fold site of Si is empty, 3.12 Å from the N, 1.39 Å from the Mg and 2.10 Å from the Mg. A 3-fold site of N is empty, 1.40 Å from the N, 3.12 Å from the Mg and 1.48 Å from the Mg.", "relaxation_energy_eV": {"HSE06": 0.89, "DD-r²SCAN": 1.01, "HISS": 1.07}, "phonon_energy_meV": {"HSE06": 57, "DD-r²SCAN": 60, "HISS": 62}, "Huang_Rhys_factor": {"HSE06": 14.0, "DD-r²SCAN": 15.0, "HISS": 16.0}}], "electron_capture": {"reaction": "Mg_Si–Mg_Si(+1) + e⁻ → Mg_Si–Mg_Si(0)", "centre": "attractive", "energy_released_eV": {"HSE06": 5.71, "DD-r²SCAN": 6.36, "HISS": 6.16}, "barrier_rests_on_an_extended_curve_in": "HSE06, DD-r²SCAN and HISS", "barrier_on_the_curves_eV": {"HSE06": "over 2.5", "DD-r²SCAN": "over 2.5", "HISS": "over 2.5"}, "Marcus's_barrier_eV": {"HSE06": "over 2.5", "DD-r²SCAN": "over 2.5", "HISS": "over 2.5"}, "emitted_light_eV": {"HSE06": 4.82, "DD-r²SCAN": 5.35, "HISS": 5.09}, "its_width_at_0_K_eV": {"HSE06": 0.63, "DD-r²SCAN": 0.65, "HISS": 0.67}, "doubts_on_the_cross_section": "In HSE06 the capture releases over three times its relaxation energy, where one vibration gives far too little, and other routes usually take over. An attractive centre often captures much faster through its hydrogen-like states.", "direct_multiphonon_cross_section_at_300_K_cm²": {"HSE06": "under 1e-24", "DD-r²SCAN": "under 1e-24", "HISS": "under 1e-24"}, "in_HSE06": {"coupling_eV_per_u½Å": 0.016, "coupling_taken_at": "Mg_Si–Mg_Si(+1)", "Sommerfeld_factor_at_300_K": 14.0}}, "hole_capture": {"reaction": "Mg_Si–Mg_Si(0) + h⁺ → Mg_Si–Mg_Si(+1)", "centre": "neutral", "energy_released_eV": {"HSE06": 0.06, "DD-r²SCAN": 0.59, "HISS": 0.46}, "barrier_rests_on_an_extended_curve_in": "HSE06, DD-r²SCAN and HISS", "barrier_on_the_curves_eV": {"DD-r²SCAN": 0.02, "HISS": 0.06}, "Marcus's_barrier_eV": {"HSE06": 0.16, "DD-r²SCAN": 0.03, "HISS": 0.07}, "absorbed_light_that_frees_the_carrier_eV": {"HSE06": 0.95, "DD-r²SCAN": 1.6, "HISS": 1.53}, "direct_multiphonon_cross_section_at_300_K_cm²": {"HSE06": 9.1e-16, "DD-r²SCAN": 4.1e-14, "HISS": 1.3e-14}, "its_range_among_the_hybrids_in_decades": 1.7, "in_HSE06": {"coupling_eV_per_u½Å": 0.14, "coupling_taken_at": "Mg_Si–Mg_Si(+1)", "Sommerfeld_factor_at_300_K": 1.0, "coefficient_at_300_K_cm³_per_s": 1.1e-08, "cross_section_cm²": {"150 K": 4e-16, "450 K": 1.7e-15}, "its_activation_energy_near_300_K_eV": 0.04}}, "agreement_between_methods": {"the_level_lies": {"in the gap's lower half": "HSE06, DD-r²SCAN and HISS"}, "the_lower_barrier_on_the_curves_is": {"the hole's": "HSE06, DD-r²SCAN and HISS"}, "the_electron's_capture_is": {"inverted": "HSE06, DD-r²SCAN and HISS"}, "the_hole's_capture_is": {"not inverted": "HSE06, DD-r²SCAN and HISS"}, "range_of_λ_among_the_hybrids_as_percent_of_its_mean": 28}, "atoms_in_HSE06": {"orbital_that_takes_the_carrier": "By Löwdin's projections at x = 0.5 and one k-point, which can make like atoms differ, it has 44% on N7 (mostly p), 11% on N10 (mostly p) and 5% on N9 (mostly p), and 14% on the half of the atoms that is furthest from the defect.", "bonds_and_near_distances_that_change_most_Å_from_+1_to_0": ["N7–Mg1 2.051 → 1.959", "N7–Si2 1.731 → 1.663", "Si3–N7 1.720 → 1.654", "N8–Si2 1.762 → 1.794", "Si4–N10 1.745 → 1.717", "Si2–N11 1.690 → 1.718"], "columns": "atom | place at x = 0, in Å from the defect's middle | move to x = 1, in Å | moments at x = 0 and 1, in μB | Bader charges likewise", "nearest_atoms": ["N1 | 1.72 -0.84 -0.01 | 0.00 -0.01 0.00 | 0.92 0.93 | -0.68 -0.67", "Mg1 | -1.96 2.00 0.03 | 0.15 -0.04 -0.04 | 0.01 0.00 | 1.71 1.70", "Mg2 | -0.34 -0.90 0.01 | 0.00 0.00 -0.02 | 0.04 0.04 | 1.71 1.71", "N2 | 2.27 -2.01 -0.01 | 0.00 0.00 0.00 | 0.49 0.48 | -1.13 -1.15", "N3 | -2.15 0.04 -0.01 | -0.01 -0.01 0.01 | 0.00 0.00 | -2.42 -2.43", "N4 | -0.72 2.23 1.54 | 0.03 0.00 0.04 | 0.02 0.00 | -2.36 -2.38", "N5 | -0.41 -2.08 -1.58 | 0.01 -0.01 -0.01 | 0.02 0.01 | -2.36 -2.36", "N6 | -0.40 -2.10 1.57 | 0.00 0.01 0.00 | 0.01 0.01 | -2.36 -2.36", "Si1 | 2.67 0.86 -0.01 | 0.00 0.01 0.00 | 0.06 0.06 | 3.15 3.15", "N7 | -0.80 2.27 -1.64 | 0.11 -0.04 0.05 | 0.60 0.00 | -1.83 -2.38", "N8 | -1.72 4.22 -0.01 | 0.01 -0.02 0.00 | 0.00 0.00 | -2.42 -2.42", "Si2 | -0.82 3.99 -1.50 | -0.01 -0.10 -0.04 | 0.03 0.00 | 3.18 3.19", "Si3 | -0.67 1.17 -2.96 | 0.00 0.04 0.07 | 0.04 0.00 | 3.19 3.19", "N9 | -2.08 0.17 -2.91 | 0.01 -0.01 0.01 | 0.03 0.00 | -2.37 -2.39", "N10 | -1.70 4.33 -2.94 | 0.02 0.06 -0.02 | 0.12 0.00 | -2.31 -2.40", "N11 | 0.77 4.56 -1.44 | -0.02 0.00 -0.01 | 0.01 0.00 | -2.39 -2.40", "Si4 | -3.31 5.01 -2.93 | 0.03 0.01 0.00 | 0.01 0.00 | 3.19 3.19"]}, "curves_in_HSE06": {"columns": "x | Q in u½Å | the cell's energy in eV above its own minimum, of Mg_Si–Mg_Si(+1) | of Mg_Si–Mg_Si(0). Brackets mark a point that the curve leaves out, as one charge's electrons are changing their state there or before it, and a dash one that wasn't obtained.", "points": ["-2.22 | -3.00 | 2.590 | –", "-1.62 | -2.20 | 1.395 | –", "-1.07 | -1.45 | 0.605 | (2.291)", "-0.59 | -0.80 | 0.180 | 1.684", "0.00 | 0.00 | 0.000 | 0.681", "0.25 | 0.34 | 0.026 | 0.386", "0.50 | 0.68 | 0.087 | 0.173", "0.75 | 1.02 | (0.132) | 0.044", "1.00 | 1.35 | (0.148) | 0.000", "1.45 | 1.96 | (0.306) | 0.143", "1.92 | 2.60 | (0.760) | 0.603", "2.40 | 3.25 | (1.546) | 1.401", "2.90 | 3.93 | (2.727) | 2.599"]}, "host_crystal": {"primitive_cell_Å": ["0.0000 0.0000 -2.9061", "3.8027 -6.5865 0.0000", "-7.6055 0.0000 0.0000"], "supercell_matrix": [[0, 2, 1], [0, 1, -1], [-4, -1, 0]], "nearest_image_Å": 13.2, "means_over_directions_in_r²SCAN": {"optical_permittivity": 4.02, "static_permittivity": 7.75, "mean_longitudinal_optical_phonon_meV": 130}, "masses_of_one_band_and_valley_in_HSE06": {"electron": {"density_of_states": 0.71, "harmonic_mean": 0.47}, "hole": {"density_of_states": 1.0, "harmonic_mean": 0.96}}}, "notes_on_the_results": {"notes_with_values_in_HSE06_unless_they_name_another_method": ["In Mg_Si–Mg_Si(+1), Mg has left its site.", "In Mg_Si–Mg_Si(0), Mg has left its site.", "In r²SCAN a carrier spread over the cell on relaxing, so there are no values."]}, "run_times": ["HSE06 relaxation and search for lower electronic states in our DFT code, 3 runs (168 atoms): 19 to 26 s each on one H100.", "HSE06 in our DFT code: both charges' relaxations, the points of both curves, and the searches for lower electronic states (168 atoms): 167 s on one H100.", "HSE06 relaxation of the perfect supercell, and band edges in the primitive cell, in our DFT code (168 atoms): 27 s on one H200.", "HSE06 electron–phonon couplings with the band edges in our DFT code (168 atoms): 73 s on one H100.", "DD-r²SCAN in our DFT code: both charges' relaxations, the points of both curves, and the searches for lower electronic states (168 atoms): 241 s on one H100.", "DD-r²SCAN relaxation of the perfect supercell, and band edges in the primitive cell, in our DFT code (168 atoms): 17 s on one H200.", "HISS in our DFT code: both charges' relaxations, the points of both curves, and the searches for lower electronic states (168 atoms): 200 s on one H100.", "HISS relaxation of the perfect supercell, and band edges in the primitive cell, in our DFT code (168 atoms): 37 s on one H200.", "r²SCAN in our DFT code: both charges' relaxations, the points of both curves, and the searches for lower electronic states (168 atoms): 665 s on 32 vCPUs (AMD EPYC 9755).", "r²SCAN relaxation of the perfect supercell, and band edges in the primitive cell, in our DFT code (168 atoms): 12 s on 32 vCPUs (AMD EPYC)."]}